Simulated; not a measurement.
{"formula": "La2ScAlO6", "space_group": "P2_1/c", "property": "point defect", "of": {"defect": "Sc vacancy"}, "method": {"name": "HSE06 supercell at one k-point, with the atoms held where r²SCAN left them after a search in PBEsol, and corrected for its size", "program": "VASP 6.6.1, with our DFT code for the band gap and the permittivities, and pydefect 0.10.1 for the correction"}, "notes": ["Charges from +3 to −3 were calculated, in a supercell of 80 atoms whose images lie 11.1 Å apart. There, at one mean-value k-point, away from Γ, VASP relaxed 57 defect structures with PBEsol, and then, with r²SCAN, the best at each charge that the defect held. A relaxation stops, often at its first step in the second functional, once it is predicted to gain under 4 meV more in the first or 8 meV in the second, and that gain is counted. One that runs out of steps may have up to 50 meV left. The size correction (after Kumagai and Oba) uses a static permittivity of 26 to 30 by axis.", "The remaining notes are on the crystal's structure and ground state.", "The gap in r²SCAN is typically 20 to 30% too narrow, by our tests."], "caution": "Some of these results are doubtful; see the notes after them.", "values": {"host_band_gap_eV": 5.91, "stable_charges": [3, 2, 1, -3], "transition_levels": [{"charges": "+3/+2", "above_valence_band_eV": 0.36, "below_conduction_band_eV": 5.55}, {"charges": "+2/+1", "above_valence_band_eV": 0.41, "below_conduction_band_eV": 5.5}, {"charges": "+1/-3", "above_valence_band_eV": 1.23, "below_conduction_band_eV": 4.68}]}, "structure": {"cell": {"a": 5.555, "b": 5.548, "c": 9.593, "beta": 125.12}, "sites": [["La", "4e", 0.257, 0.0227, 0.7509], ["Sc", "2a", 0, 0, 0], ["Al", "2d", 0.5, 0, 0.5], ["O", "4e", 0.1869, 0.0118, 0.2605], ["O", "4e", 0.2743, 0.7136, 0.0391], ["O", "4e", 0.3273, 0.2322, 0.0394]], "relaxed_in": "r²SCAN", "starting_structure": "a calculated one from the Alexandria database"}, "ground_state": {"method": "r²SCAN", "program": "our DFT code", "energy_above_hull_meV_per_atom": 17, "magnetic_order": "none"}, "notes_on_the_results": {"notes": ["VASP then ran HSE06 on eight of the defect's structures and on the perfect cell, with the atoms held. Those are the states that were stable in r²SCAN or might become so, and the hybrid hasn't tested any other charge. The valence-band top is the perfect cell's highest level, moved by r²SCAN's step from its k-point to the true top, and the gap of 5.9 eV is HSE06's by our DFT code.", "A hybrid can put a charge's structures and spins in another order than r²SCAN does, and tends to favour bonds between anions. So any other one that r²SCAN had relaxed was to be repeated too, if by r²SCAN's differences of energy it would come within 0.2 eV of being stable in HSE06, or within 0.8 eV where it has more such bonds than r²SCAN's choice. That added one run, at a charge of +3. For the charge of +3, a state with two more such bonds and no unpaired electron lies 0.28 eV below the first one that HSE06 ran, and takes its place. r²SCAN had put it 0.23 eV above its own choice.", "As the Fermi level rises through the gap, the defect's charge goes from +3 to +2, then +1, then −3. (+3/+2) lies 0.36 eV above the valence-band top and 5.55 eV below the conduction-band bottom. (+2/+1) lies 0.41 eV above the valence-band top and 5.50 eV below the conduction-band bottom. (+1/−3) lies 1.23 eV above the valence-band top and 4.68 eV below the conduction-band bottom. It takes more than one electron at once (negative U), and there the charge 0 lies 0.37 eV higher, −1 lies 0.14 eV higher and −2 lies 0.32 eV higher.", "Counting from the valence-band top, the study from r²SCAN's energies, in the same gap, has (+1/−3) unsettled at 1.18 eV.", "At a charge of −3, its 6 nearest O (at first 2.08 Å away) move about 0.1 Å outwards. At a charge of +1, one O atom nearby moves 1.6 Å towards the site, and then has 2 O at 1.45 to 1.49 Å. At a charge of +2, with one unpaired electron and 64% of the atoms' spin on two O, one O atom nearby moves 1.6 Å towards the site, and then has 2 O at 1.44 to 1.49 Å. At a charge of +3, one O atom nearby moves 2.2 Å, into the empty site, and then has 3 O at 1.45 to 1.48 Å.", "At a charge of +3, HSE06 leaves a force of 1.3 eV/Å, net of any in the perfect cell, on an atom, so that state might gain up to some tenths of an eV by relaxing.", "At a charge of +2 at least one starting structure didn't settle, or rearranged the whole cell, and is left out. At a charge of −1 or above, the vacancy's holes can bond the anions around it in many ways. So further starting structures brought those anions together, or moved one towards the empty site. The most promising new structures, if any, were also relaxed in r²SCAN, and count where it finds them clearly lower. A still lower one isn't ruled out. Much of the conduction-band bottom lies on La, whose 4f levels r²SCAN misplaces, so the defect's levels are less sure than usual.", "At a charge of +3 it has in effect become O on Sc's site beside a vacancy of O. No barrier to that change was calculated, so a plain vacancy may persist, with other levels. Only the nearest neighbours are listed, so longer bonds may be left out.", "The charge +2 is stable by only 0.02 eV, which is within this method's error, so it may not be stable at all. HSE06 often makes so wide a gap too narrow, by a few tenths of an eV or, in the widest, by over 2 eV, so levels may lie further from one edge or both than is given, and one just inside the true gap may be missed."], "on_the_method": {"known_error": "This sort of defect wasn't checked systematically, but donors' levels deeper than 0.1 eV were 0.3 eV from measured ones on average, and anion vacancies' 0.5 eV."}}, "run_times": {"this_property": ["Our DFT code, r²SCAN single point (20 atoms, 36 k-points): 9 s on 4 vCPUs (Intel Xeon).", "Our DFT code, HSE06 single point with band energies (20 atoms, 24 k-points, bands at 4 k-points): 1.7 min on 16 vCPUs (AMD EPYC).", "Our DFT code, r²SCAN single point with band energies (20 atoms, 72 k-points, bands at 4 k-points): 17 s on 4 vCPUs (Intel Xeon).", "Our DFT code, r²SCAN DFPT Γ-point phonons, permittivity and Born charges with their ground state (20 atoms, 36 k-points, further k-points of its own for the field's response): 44 s on 16 vCPUs (AMD EPYC).", "pydefect, finite-size charge corrections, 77 runs: 1 to 4 s each on 4 vCPUs, summing to 3.1 min.", "Its runs, timed or not, include those on the perfect crystal, and the semilocal search for the defect's structures."]}}